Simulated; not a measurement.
{"series": "Al adatoms on faces of Ag", "what_changes": "the face", "about": "These values are gathered from the members' own records, and the series may have further members that aren't given here. A pair of members is compared in the methods that have both. The methods disagree on it if two put it in opposite orders, each by more than any stated margin, and it's otherwise too close to tell if one is within that margin. Signs are counted likewise. A percentage is null where the mean size is within the margin. Agreement between methods doesn't show that they're right.", "quantities": [{"quantity": "barrier for hopping, in the easiest direction, in eV", "methods_and_checks": ["Plane-wave PAW in the DFT code. Sites and paths were searched on a learned potential that was corrected to each member's first method, and were converged in every semilocal one, while any hybrid's values are single points. A barrier for hopping is the highest saddle on the lowest route that was found from the adatom's lowest site to a copy of it, less that site's energy. On flat faces, mostly of metals, r²SCAN+rVV10's barriers have a median error of 26% against 87 measurements, which misses our mark of 20%."], "members": [{"member": "Ag(100)", "r²SCAN+rVV10": 0.586, "PBEsol": 0.624, "RPBE": 0.53}, {"member": "Ag(110)", "r²SCAN+rVV10": 0.211, "PBEsol": 0.229, "RPBE": 0.189}, {"member": "Ag(111)", "r²SCAN+rVV10": 0.065, "PBEsol": 0.072, "RPBE": 0.049}], "agreement": {"margin": 0.02, "all methods": {"on_each_member's_sign": {"agree": 3, "disagree": 0}, "on_each_pair's_order": {"agree": 3, "disagree": 0}}, "PBEsol against r²SCAN+rVV10": {"on_each_member's_sign": {"agree": 3, "disagree": 0}, "on_each_pair's_order": {"agree": 3, "disagree": 0}, "mean_difference": 0.021, "mean_absolute_difference_as_percent_of_the_mean_size": 7.3, "mean_absolute_difference_in_changes_between_members_as_percent_of_their_mean_size": 6.0}, "RPBE against r²SCAN+rVV10": {"on_each_member's_sign": {"agree": 3, "disagree": 0}, "on_each_pair's_order": {"agree": 3, "disagree": 0}, "mean_difference": -0.0313, "mean_absolute_difference_as_percent_of_the_mean_size": 10.9, "mean_absolute_difference_in_changes_between_members_as_percent_of_their_mean_size": 7.7}}}, {"quantity": "barrier for exchange with a surface atom, in eV", "methods_and_checks": ["Plane-wave PAW in the DFT code. Sites and paths were searched on a learned potential that was corrected to each member's first method, and were converged in every semilocal one, while any hybrid's values are single points. In an exchange the adatom takes a surface atom's place, and that atom becomes the adatom. On flat faces, mostly of metals, r²SCAN+rVV10's barriers have a median error of 26% against 87 measurements, which misses our mark of 20%."], "members": [{"member": "Ag(100)", "r²SCAN+rVV10": 0.448, "PBEsol": 0.461, "RPBE": 0.212}, {"member": "Ag(110)", "r²SCAN+rVV10": 0.174, "PBEsol": 0.19, "RPBE": 0.115}], "agreement": {"margin": 0.02, "all methods": {"on_each_member's_sign": {"agree": 2, "disagree": 0}, "on_each_pair's_order": {"agree": 1, "disagree": 0}}, "PBEsol against r²SCAN+rVV10": {"on_each_member's_sign": {"agree": 2, "disagree": 0}, "on_each_pair's_order": {"agree": 1, "disagree": 0}, "mean_difference": 0.0145, "mean_absolute_difference_as_percent_of_the_mean_size": 4.7, "mean_absolute_difference_in_changes_between_members_as_percent_of_their_mean_size": 1.1}, "RPBE against r²SCAN+rVV10": {"on_each_member's_sign": {"agree": 2, "disagree": 0}, "on_each_pair's_order": {"agree": 1, "disagree": 0}, "mean_difference": -0.147, "mean_absolute_difference_as_percent_of_the_mean_size": 47.4, "mean_absolute_difference_in_changes_between_members_as_percent_of_their_mean_size": 64.6}}}, {"quantity": "adsorption energy, in eV", "methods_and_checks": ["Plane-wave PAW in the DFT code. Sites and paths were searched on a learned potential that was corrected to each member's first method, and were converged in every semilocal one, while any hybrid's values are single points. An adsorption energy is from the clean slab and the free atom, and is negative where the atom binds. Against 26 measured adsorption energies of metal atoms, nearly all on metals, r²SCAN+rVV10's median error is 26% (0.53 eV; always guessing the measured median gives 15%), and it binds too strongly in 21. That misses our mark of 10%."], "members": [{"member": "Ag(100)", "r²SCAN+rVV10": -3.263, "PBEsol": -3.468, "RPBE": -2.638}, {"member": "Ag(110)", "r²SCAN+rVV10": -3.492, "PBEsol": -3.699, "RPBE": -2.788}, {"member": "Ag(111)", "r²SCAN+rVV10": -2.641, "PBEsol": -2.897, "RPBE": -2.029}], "agreement": {"margin": 0.02, "all methods": {"on_each_member's_sign": {"agree": 3, "disagree": 0}, "on_each_pair's_order": {"agree": 3, "disagree": 0}}, "PBEsol against r²SCAN+rVV10": {"on_each_member's_sign": {"agree": 3, "disagree": 0}, "on_each_pair's_order": {"agree": 3, "disagree": 0}, "mean_difference": -0.223, "mean_absolute_difference_as_percent_of_the_mean_size": 7.1, "mean_absolute_difference_in_changes_between_members_as_percent_of_their_mean_size": 6.0}, "RPBE against r²SCAN+rVV10": {"on_each_member's_sign": {"agree": 3, "disagree": 0}, "on_each_pair's_order": {"agree": 3, "disagree": 0}, "mean_difference": 0.647, "mean_absolute_difference_as_percent_of_the_mean_size": 20.7, "mean_absolute_difference_in_changes_between_members_as_percent_of_their_mean_size": 10.8}}}]}